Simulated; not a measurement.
{"formula": "La2IrCu3Ga4", "space_group": "P-4m2", "property": "orbital make-up of the electronic states", "method": {"name": "r²SCAN, with Löwdin's projections of the states", "program": "our DFT code", "known_error": "In our tests on 61 crystals, our DFT code and VASP agreed within 0.05 eV on a centre and 1 point on a share nine times in ten, but another choice of orbitals often changes a share by 10 to 60% of itself, and typically moves a centre by 0.1 eV, or by 0.3 for an early metal's d and 0.7 for a metal's p."}, "notes": ["Our DFT code projects the states on free atoms' orbitals, made orthogonal by Löwdin's method, and our own script averages over energy, so counts and shares are approximate.", "A shell's centre is the mean energy of the middle 80% of its filled states, over all its element's atoms, and its marks are the means around their 10% and 90% points. Its count includes its share of the bonds, so a formally empty shell has one too.", "Energies are from the Fermi level, and states are counted down to −12 eV, or −17 for La 5d, Ga 4s and Ga 4p. A shell may have gaps between its marks, so its centre is a mean and needn't be a level. Weight in a distant band can pull a mark far out, and the centre too.", "Densities of states are of both spins, and are converged to about 5%, except beside narrow peaks and in dips. Those at the Fermi level are averaged over about 0.1 eV, so beside a steep edge they take in its tail.", "The rest of the states lies in shells that aren't named, such as most elements' outer s, or in no orbital, as between the atoms. Most metals' empty p shells aren't projected on, so their neighbours' counts and shares take in part of that weight.", "The d shell of La is wide enough to take in part of the neighbours' states, so its weight in the filled states and at the Fermi level can be too high.", "The f shell of La is empty in the free atom, so its count is mixed in from other states, and its weight in the filled states and at the Fermi level depends much on the projection.", "These states are calculated without spin–orbit coupling, which would split Ir 5d."], "values": {"filled_shells": {"La 5d": {"electrons_per_atom": 2.2, "centre_eV": -2.5, "lower_mark_eV": -6.9, "upper_mark_eV": -0.3}, "La 4f": {"electrons_per_atom": 0.2, "centre_eV": -1.79, "lower_mark_eV": -4.6, "upper_mark_eV": -0.2}, "Ir 5d": {"electrons_per_atom": 8.1, "centre_eV": -2.65, "lower_mark_eV": -4.6, "upper_mark_eV": -1.1}, "Cu 3d": {"electrons_per_atom": 9.7, "centre_eV": -3.31, "lower_mark_eV": -4.0, "upper_mark_eV": -2.5}, "Ga 4s": {"electrons_per_atom": 1.2, "centre_eV": -6.5, "lower_mark_eV": -8.6, "upper_mark_eV": -1.9}, "Ga 4p": {"electrons_per_atom": 2.3, "centre_eV": -2.72, "lower_mark_eV": -6.4, "upper_mark_eV": -0.4}}, "states_at_the_fermi_level_per_eV_per_atom": 0.56, "mean_states_per_eV_per_atom_in_ranges_from_the_fermi_level": {"−1.5 to 0 eV": 0.55, "−0.3 to 0 eV": 0.58, "0 to 0.3 eV": 0.55, "0 to 1.5 eV": 0.46}, "shares_at_the_fermi_level_percent": {"Ga 4p": 36, "La 5d": 31, "Ir 5d": 12, "Cu 3d": 7, "Ga 4s": 3, "La 4f": 3, "the rest": 8}, "states_at_the_fermi_level_per_eV_per_atom_of_its_element": {"La 5d": 0.89, "La 4f": 0.079, "Ir 5d": 0.66, "Cu 3d": 0.14, "Ga 4s": 0.04, "Ga 4p": 0.51}}, "structure": {"cell": {"a": 4.259, "c": 10.158}, "sites": [["La", "2g", 0, 0.5, 0.2497], ["Ir", "1a", 0, 0, 0], ["Cu", "1b", 0.5, 0.5, 0], ["Cu", "2g", 0, 0.5, 0.6287], ["Ga", "1c", 0.5, 0.5, 0.5], ["Ga", "1d", 0, 0, 0.5], ["Ga", "2g", 0, 0.5, 0.8732]], "relaxed_in": "r²SCAN", "starting_structure": "a calculated one from the Alexandria database"}, "ground_state": {"method": "r²SCAN", "program": "our DFT code", "energy_above_hull_meV_per_atom": 35, "magnetic_order": "none"}, "notes_on_the_results": {"notes": ["Within 1.5 eV of the Fermi level the density of states, per eV and atom and averaged over about 0.1 eV, is highest (0.62) at −0.50 eV. Within 1.5 eV of the Fermi level it is lowest (0.36) at +1.00 eV."]}, "run_times": {"this_property": ["Our DFT code, r²SCAN single point with density of states (10 atoms, 256 k-points, 1,792-point k-mesh for the density of states): 26 s on 16 vCPUs (AMD EPYC)."]}}